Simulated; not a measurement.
{"formula": "Ba6ZnAl", "space_group": "I4/mmm", "property": "Bader charges", "method": {"name": "r²SCAN, with Bader's analysis of the density", "program": "our DFT code", "known_error": "In our tests on over 100 crystals, our DFT code's and VASP's mean charges of an element differed by 0.01 e in the median, and by about 0.3 e at most, in perchlorates, where our DFT code's match a calculation with all the electrons."}, "notes": ["Sites are numbered by element in the order of the structure's list, and are given only where an element's atoms differ by 0.05 e or more.", "A Bader charge is not an oxidation state: in a salt it's usually smaller, and in an alloy it also counts how the atoms share the space.", "Our own script averages the atoms' charges, and gives any maximum of the density on a bond between two like atoms of a non-metal or metalloid to those atoms.", "Electrons between the atoms, as in an electride, count as an atom's unless the density has a maximum there.", "The remaining notes are on the crystal's structure and ground state.", "r²SCAN can give a metal moments that are too large, or that the real one lacks, and can choose the wrong order."], "caution": "The crystal's structure or ground state is in some doubt; see the notes after the results.", "values": {"mean_charges_e": {"Ba": 0.51, "Zn": -1.31, "Al": -1.74}, "charges_of_unlike_sites_e": {"Ba1": -0.13, "Ba2": 0.83}, "mean_basin_volumes_Å3": {"Ba": 50.9, "Zn": 44.7, "Al": 51.6}}, "structure": {"cell": {"a": 5.98, "c": 22.448}, "sites": [["Ba", "4e", 0, 0, 0.2545], ["Ba", "8g", 0, 0.5, 0.0849], ["Zn", "2a", 0, 0, 0], ["Al", "2b", 0, 0, 0.5]], "relaxed_in": "r²SCAN", "starting_structure": "a calculated one from the Alexandria database"}, "ground_state": {"method": "r²SCAN", "program": "our DFT code", "energy_above_hull_meV_per_atom": 34, "magnetic_order": "ferromagnetic", "kind_of_order_is_decided_in_this_method": false}, "notes_on_the_results": {"notes": ["The remaining notes are on the crystal's structure and ground state.", "The magnetic order is undecided, since a rougher run with opposed spins, which are slight within the atomic spheres, ended near or below parallel spins and wasn't followed up."]}, "run_times": {"this_property": ["Our DFT code, r²SCAN single point with Bader charges (8 atoms, 243 k-points, spin-polarised): 2.0 min on 4 vCPUs (AMD EPYC)."]}}